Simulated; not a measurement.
{"series": "adsorption of a growth species, as the crystal changes (reaction: GaCl(g) → GaCl*; face: (11-20); cover: none)", "what_changes": "the crystal", "about": "These values are gathered from the members' own records, and the series may have further members that aren't given here. A pair of members is compared in the methods that have both. The methods disagree on it if two put it in opposite orders, each by more than any stated margin, and it's otherwise too close to tell if one is within that margin. Signs are counted likewise. A percentage is null where the mean size is within the margin. Agreement between methods doesn't show that they're right.", "quantities": [{"quantity": "the adsorption energy, in eV", "methods_and_checks": ["Plane-wave PAW DFT on slabs in the DFT code, with no zero-point terms. A learned potential proposed the structures, r²SCAN+rVV10 converged them, and any other method is a single point on those. This sort of step hasn't been checked against measurements. Where 17 of our saddles' energies from the gas were set against experiments, mostly for small molecules on silicon and metals, r²SCAN+rVV10 was off by 0.38 eV on average (70% of their mean size), and too low in 16. On the same structures the error was 0.30 eV (55%) in rev-vdW-DF2, 0.28 eV (51%) in RPBE. RPBE has no dispersion term, so can put a state that dispersion binds, as it does a large adsorbed molecule, far too high. The methods' agreement is therefore also counted without it."], "members": [{"member": "GaN", "r²SCAN+rVV10": -2.12, "HSE06-D3(BJ)": -2.14, "rev-vdW-DF2": -1.69, "RPBE": -0.91, "ωB97M-V": -1.91}, {"member": "InN", "r²SCAN+rVV10": -2.44, "HSE06-D3(BJ)": -2.47, "rev-vdW-DF2": -1.94, "RPBE": -1.24, "ωB97M-V": -2.31}], "agreement": {"margin": 0.03, "all methods but RPBE": {"on_each_member's_sign": {"agree": 2, "disagree": 0}, "on_each_pair's_order": {"agree": 1, "disagree": 0}}, "all methods": {"on_each_member's_sign": {"agree": 2, "disagree": 0}, "on_each_pair's_order": {"agree": 1, "disagree": 0}}, "HSE06-D3(BJ) against r²SCAN+rVV10": {"on_each_member's_sign": {"agree": 2, "disagree": 0}, "on_each_pair's_order": {"agree": 1, "disagree": 0}, "mean_difference": -0.025, "mean_absolute_difference_as_percent_of_the_mean_size": 1.1, "mean_absolute_difference_in_changes_between_members_as_percent_of_their_mean_size": 3.1}, "rev-vdW-DF2 against r²SCAN+rVV10": {"on_each_member's_sign": {"agree": 2, "disagree": 0}, "on_each_pair's_order": {"agree": 1, "disagree": 0}, "mean_difference": 0.465, "mean_absolute_difference_as_percent_of_the_mean_size": 20.4, "mean_absolute_difference_in_changes_between_members_as_percent_of_their_mean_size": 21.9}, "ωB97M-V against r²SCAN+rVV10": {"on_each_member's_sign": {"agree": 2, "disagree": 0}, "on_each_pair's_order": {"agree": 1, "disagree": 0}, "mean_difference": 0.17, "mean_absolute_difference_as_percent_of_the_mean_size": 7.5, "mean_absolute_difference_in_changes_between_members_as_percent_of_their_mean_size": 25.0}, "RPBE against r²SCAN+rVV10": {"on_each_member's_sign": {"agree": 2, "disagree": 0}, "on_each_pair's_order": {"agree": 1, "disagree": 0}, "mean_difference": 1.21, "mean_absolute_difference_as_percent_of_the_mean_size": 52.9, "mean_absolute_difference_in_changes_between_members_as_percent_of_their_mean_size": 3.1}}}]}